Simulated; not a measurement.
{"formula": "Sc4Pd2AgZn", "space_group": "R-3m", "property": "orbital make-up of the electronic states", "method": {"name": "r²SCAN, with Löwdin's projections of the states", "program": "our DFT code", "known_error": "In our tests on 61 crystals, our DFT code and VASP agreed within 0.05 eV on a centre and 1 point on a share nine times in ten, but another choice of orbitals often changes a share by 10 to 60% of itself, and typically moves a centre by 0.1 eV, or by 0.3 for an early metal's d and 0.7 for a metal's p."}, "notes": ["Our DFT code projects the states on free atoms' orbitals, made orthogonal by Löwdin's method, and our own script averages over energy, so counts and shares are approximate.", "A shell's centre is the mean energy of the middle 80% of its filled states, over all its element's atoms, and its marks are the means around their 10% and 90% points. Its count includes its share of the bonds, so a formally empty shell has one too.", "In our tests against measurement (in arXiv:1505.05245 and arXiv:2007.11150), r²SCAN put the d states of Zn and Cd 1.6 to 3.2 eV too high.", "Energies are from the Fermi level, and states are counted down to −12 eV, or −17 for Sc 3d and Zn 3d. A shell may have gaps between its marks, so its centre is a mean and needn't be a level. Weight in a distant band can pull a mark far out, and the centre too.", "Densities of states are of both spins, and are converged to about 5%, except beside narrow peaks and in dips. Those at the Fermi level are averaged over about 0.1 eV, so beside a steep edge they take in its tail.", "The rest of the states lies in shells that aren't named, such as most elements' outer s, or in no orbital, as between the atoms. Most metals' empty p shells aren't projected on, so their neighbours' counts and shares take in part of that weight.", "The d shell of Sc is wide enough to take in part of the neighbours' states, so its weight in the filled states and at the Fermi level can be too high."], "structure": {"cell": {"a": 4.71, "c": 23.123}, "sites": [["Sc", "6c", 0, 0, 0.1261], ["Sc", "6c", 0, 0, 0.3764], ["Pd", "6c", 0, 0, 0.2482], ["Ag", "3a", 0, 0, 0], ["Zn", "3b", 0, 0, 0.5]], "relaxed_in": "r²SCAN", "starting_structure": "a calculated one from the Alexandria database"}, "values": {"filled_shells": {"Sc 3d": {"electrons_per_atom": 1.9, "centre_eV": -1.95, "lower_mark_eV": -4.8, "upper_mark_eV": -0.2}, "Pd 4d": {"electrons_per_atom": 9.3, "centre_eV": -3.53, "lower_mark_eV": -4.2, "upper_mark_eV": -2.7}, "Ag 4d": {"electrons_per_atom": 9.7, "centre_eV": -5.6, "lower_mark_eV": -5.8, "upper_mark_eV": -4.8}, "Zn 3d": {"electrons_per_atom": 9.9, "centre_eV": -7.33, "lower_mark_eV": -7.4, "upper_mark_eV": -7.3}}, "states_at_the_fermi_level_per_eV_per_atom": 0.63, "mean_states_per_eV_per_atom_in_ranges_from_the_fermi_level": {"−1.5 to 0 eV": 0.55, "−0.3 to 0 eV": 0.69, "0 to 0.3 eV": 0.59, "0 to 1.5 eV": 1.07}, "shares_at_the_fermi_level_percent": {"Sc 3d": 60, "Pd 4d": 7, "Ag 4d": 1, "the rest": 30}, "states_at_the_fermi_level_per_eV_per_atom_of_its_element": {"Sc 3d": 0.76, "Pd 4d": 0.19, "Ag 4d": 0.074, "Zn 3d": 0.013}}, "ground_state": {"method": "r²SCAN", "program": "our DFT code", "energy_above_hull_meV_per_atom": 15, "magnetic_order": "none"}, "notes_on_the_results": {"notes": ["Within 1.5 eV of the Fermi level the density of states, per eV and atom and averaged over about 0.1 eV, is highest (2.04) at +0.85 eV. It stays above half of that from +0.53 to +0.97 eV. Within 1.5 eV of the Fermi level it is lowest (0.26) at −1.45 eV."]}, "run_times": {"this_property": ["Our DFT code, r²SCAN single point with density of states (8 atoms, 9×9×9 k-mesh, 16×16×16 k-mesh for the density of states): 22 s on 16 vCPUs (AMD EPYC)."]}}